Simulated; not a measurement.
{"material": "Pm-3m LuPd(110) on P6₃/m Nb₃Se₄(10-10)", "family": "joints between two conductors", "design": {"substrate": "Nb3Se4", "film": "LuPd", "fit": 1}, "method": "One abrupt interface between two stoichiometric slabs in vacuum, at 0 K, with the film strained to the substrate. Indices are on the axes of each space group's standard setting. Each crystal was relaxed beforehand in r²SCAN+rVV10 in VASP. The learned potential PET-MAD ranked its faces and endings, and with D3 chose the arrangement, and but for magnetic metals and some other magnets set the film's thinning and inner displacements and each slab's far face, which DFT holds as they are. r²SCAN+rVV10 in our DFT code (PAW, 480 eV, dipole correction) relaxed up to 6 Å on each side of the interface, and the same atoms of each slab alone, for up to three pairs of endings. The values are those of the pair with the highest work of separation less the cost of its two cuts, which is the potential's less what the bare slabs gain in DFT.", "check_against_measurements": {"summary": "The works were compared with published values for 30 pairs. The 6 pairs of solid elements, whose values rest on estimated surface energies, were 0.27 J/m² off (root mean square), but the 24 of a metal on a carbide, nitride or boride, mostly measured as liquid drops and then raised by 28% (the median by which the solid metals' calculated surface energies exceed their liquids' measured surface tensions), were 1.3 J/m² too high on average, and their differences hardly beat predicting none (1.15 against 1.26 J/m²). The work functions of 41 faces, nearly all of elements, were 0.31 eV off, and 0.11 eV too low on average. Works between other compounds, and the distance, are unchecked. About a fifth of the library was added after this comparison: most of its magnets, ordered alloys and semimetals, every crystal of over 24 atoms, and those with Pr, Nd or a noble gas.", "properties": {"work of separation": {"bar": "missed, with an error in a change of 1.18 J/m², against a bar of 0.45 and 1.44 for predicting no change", "least_change_taken_as_resolved": "1.45 J/m²"}, "contact potential": {"bar": "missed, with an error in a change of 0.41 eV, against a bar of 0.30 and 0.82 for predicting no change", "least_change_taken_as_resolved": "0.45 eV"}}}, "known_limit": "Where our DFT code holds a lanthanide's 4f shell in the core, it uses pslibrary's PAW files with an added f projector. That projector was set by agreement with VASP, so a repeat in VASP isn't wholly independent.", "warnings": ["The 4f electrons of Lu are held in the core, as for a trivalent atom, by pslibrary's PAW files with an added f projector that was set by agreement with VASP.", "Nothing tests how far the two crystals would react in time, or whether this interface could be grown. Other faces, endings or oxygen contents can give very different values."], "substrate": {"formula": "Nb3Se4", "space_group": "P6_3/m", "lattice_lengths_A": [10.063, 10.063, 3.47], "face": "(10-10)", "cells_in_the_ending": 1, "outer_planes_before_relaxing": "Se, Se₂ at 0.5 Å, Nb at 0.9 Å, Nb₂ at 1.9 Å", "on_the_relaxed_bare_face": "each element's outermost atom lies at a depth of 0.0 Å for Se and 1.1 Å for Nb", "bare_work_function_eV": 5.02}, "film": {"formula": "LuPd", "space_group": "Pm-3m", "lattice_lengths_A": [3.395, 3.395, 3.395], "face": "(110)", "cells_in_the_ending": 1, "outer_planes_before_relaxing": "LuPd, LuPd at 2.4 Å", "on_the_relaxed_bare_face": "each element's outermost atom lies at a depth of 0.0 Å for Lu and 0.2 Å for Pd", "note": "The lattice lengths are the unstrained crystal's, and the bare levels the strained film's.", "bare_work_function_eV": 3.51}, "fit": "2 cells of LuPd(110) on 1 of Nb₃Se₄(10-10), with [001] along [0001], in 34.9 Å² and 48 atoms; the film is strained by +4.8% and +2.2% in the plane and −3.3% along its normal", "values": {"work_of_separation_J_per_m2": 1.98, "shortest_distance_across_A": 2.81, "contact_potential_eV": -1.51}, "standard_errors": {"work_of_separation_J_per_m2": 0.01, "contact_potential_eV": 0.68, "shortest_distance_across_A": 0.16}, "definitions": {"work_of_separation_J_per_m2": "The energy to part the interface into two relaxed slabs, with the film still strained.", "shortest_distance_across_A": "The shortest distance between an atom of the substrate and one of the film.", "contact_potential_eV": "The film's work function less the substrate's, on the bare faces that join.", "standard_errors": "Rough allowances for tied endings, a field in a slab, charge in r²SCAN's bands or a semimetal's gap on the k-mesh. They aren't statistical, and leave out the method's own error."}, "search": ["the learned potential PET-MAD, with D3's dispersion, relaxed 32 placings of 2 pairs of endings, and has a work of separation of 2.14 J/m² for this one", "Nb₃Se₄ ends, before relaxing and in one cell of its face, in Se, Se₂ at 0.5 Å, Nb at 0.9 Å, Nb₂ at 1.9 Å", "LuPd ends, before relaxing and in one cell of its face, in LuPd, LuPd at 2.4 Å"], "other_endings": ["in the same DFT with Nb₃Se₄ ending in Nb, Se at 0.4 Å, Se at 1.5 Å, Nb at 1.9 Å, which ranks 0.04 J/m² behind: contact potential −0.16 eV and work of separation 1.95 J/m², with a bare work function of 3.67 eV for Nb₃Se₄ and Pd–Nb nearest across (its joined cell's furthest atom, of Pd, moved 0.56 Å)", "another pair of endings ties with the first, in this ranking or in the potential's alone, so its values could have come first"], "bonding": "shortest distance across 2.81 Å (Lu–Se, the film's atom first); contacts within 1.17 times their covalent radii and 0.7 Å of both atoms' shortest: Lu–Se 17.2 per nm² at 2.81–3.12 Å, Pd–Se 8.6 per nm² at 2.82–2.95 Å, Pd–Nb 5.7 per nm² at 3.25–3.26 Å, Lu–Nb 2.9 per nm² at 3.52 Å", "structure": {"cell_A": [[3.47, 0.0, 0.0], [0.0, 10.063, 0.0], [0.0, 0.0, 40.32]], "symbols": "Nb Se Se Nb Se Se Se Nb Nb Nb Nb Se Se Se Nb Se Se Nb Se Se Se Nb Nb Nb Nb Se Se Se Lu Pd Lu Pd Lu Pd Lu Pd Lu Pd Lu Pd Lu Pd Lu Pd Lu Pd Lu Pd", "substrate_atoms": 28, "positions_from_the_learned_potential_A": [[2.6, 5.6, 6.73], [2.61, 3.12, 6.88], [0.87, 7.0, 8.01], [0.87, 4.36, 8.42], [0.87, 2.03, 9.94], [2.6, 5.05, 10.41], [2.6, 8.97, 10.48], [0.87, 7.1, 10.83], [2.6, 1.4, 11.74], [0.87, 3.65, 11.97], [2.6, 8.02, 12.9], [0.87, 6.14, 13.26], [0.87, 10.06, 13.31], [2.6, 3.02, 13.78], [2.6, 0.67, 15.29], [2.6, 8.15, 15.69], [0.87, 1.92, 16.74], [0.87, 9.4, 17.14], [0.87, 7.01, 18.62], [2.6, 0.02, 19.1], [2.6, 3.94, 19.18], [0.87, 2.07, 19.53], [2.6, 6.41, 20.45], [0.87, 8.68, 20.59], [2.6, 3.04, 21.61], [0.87, 1.1, 21.95], [0.87, 5.05, 22.1], [2.6, 8.09, 22.44], [2.59, 0.66, 33.59], [0.86, 8.2, 33.4], [2.59, 8.21, 31.25], [0.86, 0.66, 31.36], [2.59, 0.67, 28.97], [0.86, 8.22, 28.97], [2.59, 8.22, 26.76], [0.86, 0.68, 26.51], [2.6, 0.66, 24.21], [0.86, 8.24, 24.7], [2.59, 5.69, 33.59], [0.86, 3.17, 33.4], [2.59, 3.18, 31.25], [0.86, 5.69, 31.36], [2.59, 5.7, 28.97], [0.86, 3.19, 28.97], [2.59, 3.18, 26.63], [0.86, 5.7, 26.54], [2.6, 5.73, 24.22], [0.85, 3.18, 24.43]], "relaxed_positions_A": [[2.6, 5.6, 6.73], [2.61, 3.12, 6.88], [0.87, 7.0, 8.01], [0.87, 4.36, 8.42], [0.87, 2.03, 9.94], [2.6, 5.05, 10.41], [2.6, 8.97, 10.48], [0.87, 7.1, 10.83], [2.6, 1.4, 11.74], [0.87, 3.65, 11.97], [2.6, 8.02, 12.9], [0.87, 6.14, 13.26], [0.87, 10.06, 13.31], [2.6, 3.02, 13.78], [2.6, 0.67, 15.29], [2.6, 8.15, 15.69], [0.87, 1.92, 16.74], [0.87, 9.4, 17.14], [0.87, 7.0, 18.64], [2.6, -0.0, 19.1], [2.6, 3.94, 19.2], [0.87, 2.07, 19.53], [2.6, 6.41, 20.46], [0.87, 8.65, 20.61], [2.6, 3.03, 21.61], [0.87, 1.11, 21.96], [0.87, 5.04, 22.13], [2.6, 8.08, 22.47], [2.6, 0.65, 33.54], [0.86, 8.19, 33.35], [2.6, 8.2, 31.2], [0.86, 0.65, 31.31], [2.6, 0.66, 28.92], [0.86, 8.21, 28.92], [2.6, 8.23, 26.71], [0.86, 0.67, 26.48], [2.6, 0.63, 24.18], [0.86, 8.23, 24.69], [2.6, 5.68, 33.54], [0.86, 3.16, 33.35], [2.6, 3.17, 31.2], [0.86, 5.68, 31.31], [2.6, 5.69, 28.92], [0.86, 3.18, 28.92], [2.6, 3.16, 26.56], [0.86, 5.74, 26.54], [2.6, 5.71, 24.24], [0.86, 3.11, 24.36]], "largest_force_eV_per_A": 0.021}, "run_times": ["structure search with the learned potential PET-MAD and D3 (48 atoms): 120 s on 16 vCPUs (AMD EPYC).", "r²SCAN+rVV10 relaxation of a slab in our DFT code, 3 runs (20 to 48 atoms): 34 to 1,072 s each on 16 vCPUs (AMD EPYC, Intel Xeon).", "r²SCAN+rVV10 single point of a slab in our DFT code, 3 runs (20 to 48 atoms): 58 to 441 s each on 16 vCPUs (AMD EPYC, Intel Xeon).", "r²SCAN+rVV10 relaxation of a slab in our DFT code, 2 runs (28 atoms): 51 to 54 s each on 16 vCPUs (AMD EPYC, Intel Xeon).", "r²SCAN+rVV10 single point of a slab in our DFT code, 2 runs (28 atoms): 30 to 61 s each on 16 vCPUs (AMD EPYC, Intel Xeon)."]}